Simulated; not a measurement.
{"formula": "HfTaV4", "space_group": "F-43m", "property": "orbital make-up of the electronic states", "method": {"name": "r²SCAN, with Löwdin's projections of the states", "program": "our DFT code", "known_error": "In our tests on 61 crystals, our DFT code and VASP agreed within 0.05 eV on a centre and 1 point on a share nine times in ten, but another choice of orbitals often changes a share by 10 to 60% of itself, and typically moves a centre by 0.1 eV, or by 0.3 for an early metal's d and 0.7 for a metal's p."}, "notes": ["Our DFT code projects the states on free atoms' orbitals, made orthogonal by Löwdin's method, and our own script averages over energy, so counts and shares are approximate.", "A shell's centre is the mean energy of the middle 80% of its filled states, over all its element's atoms, and its marks are the means around their 10% and 90% points. Its count includes its share of the bonds, so a formally empty shell has one too.", "Energies are from the Fermi level, and states are counted down to −17 eV. A shell may have gaps between its marks, so its centre is a mean and needn't be a level. Weight in a distant band can pull a mark far out, and the centre too.", "Densities of states are of both spins, and are converged to about 5%, except beside narrow peaks and in dips. Those at the Fermi level are averaged over about 0.1 eV, so beside a steep edge they take in its tail.", "The rest of the states lies in shells that aren't named, such as most elements' outer s, or in no orbital, as between the atoms. Most metals' empty p shells aren't projected on, so their neighbours' counts and shares take in part of that weight.", "These states are calculated without spin–orbit coupling, which would split Hf 5d and Ta 5d."], "caution": "The crystal's structure or ground state is in some doubt; see the notes after the results.", "structure": {"cell": {"a": 7.2}, "sites": [["Hf", "4a", 0, 0, 0], ["Ta", "4c", 0.25, 0.25, 0.25], ["V", "16e", 0.625, 0.625, 0.625]], "relaxed_in": "r²SCAN", "starting_structure": "a calculated one from the Materials Project"}, "values": {"filled_shells": {"Hf 5d": {"electrons_per_atom": 3.1, "centre_eV": -1.31, "lower_mark_eV": -3.2, "upper_mark_eV": -0.2}, "Ta 5d": {"electrons_per_atom": 4.0, "centre_eV": -1.27, "lower_mark_eV": -3.0, "upper_mark_eV": -0.3}, "V 3d": {"electrons_per_atom": 4.0, "centre_eV": -1.1, "lower_mark_eV": -2.9, "upper_mark_eV": -0.2}}, "states_at_the_fermi_level_per_eV_per_atom": 1.48, "mean_states_per_eV_per_atom_in_ranges_from_the_fermi_level": {"−1.5 to 0 eV": 1.93, "−0.3 to 0 eV": 2.07, "0 to 0.3 eV": 1.18, "0 to 1.5 eV": 0.63}, "shares_at_the_fermi_level_percent": {"V 3d": 63, "Hf 5d": 12, "Ta 5d": 10, "the rest": 15}, "states_at_the_fermi_level_per_eV_per_atom_of_its_element": {"Hf 5d": 1.08, "Ta 5d": 0.86, "V 3d": 1.4}}, "ground_state": {"method": "r²SCAN", "program": "our DFT code", "energy_above_hull_meV_per_atom": 48, "magnetic_order": "ferromagnetic", "kind_of_order_is_decided_in_this_method": false}, "notes_on_the_results": {"notes": ["Within 1.5 eV of the Fermi level the density of states, per eV and atom and averaged over about 0.1 eV, is highest (2.67) at −0.50 eV. It stays above half of that from −1.23 to +0.13 eV. Within 1.5 eV of the Fermi level it is lowest (0.31) at +0.50 eV.", "The remaining notes are on the crystal's structure and ground state.", "The magnetic order is undecided, since the lowest states are too close to rank with confidence. DFT often gives a metal weak moments that the real one lacks, so this one's may not be real."]}, "run_times": {"this_property": ["Our DFT code, r²SCAN single point with density of states (6 atoms, 9×9×9 k-mesh, 16×16×16 k-mesh for the density of states, spin-polarised): 76 s on 4 vCPUs (AMD EPYC)."]}}